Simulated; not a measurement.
{"formula": "Mn12O5F19", "space_group": "P1", "property": "relaxed structure and formation energy", "method": {"name": "r²SCAN+U (U = 1.7 eV on Mn)", "program": "dft", "known_error": "On oxides and halides with a U in our tests, it missed measured formation enthalpies by 0.03 eV per atom and volumes by 1% on average. Its competing phases and elements may have used any of our builds. Put on one zero, their energies agreed within 0.13 meV per atom in nine of ten, but about one magnetic run in fifty ended in another state."}, "notes": ["A learned potential took the relaxation's first steps, and DFT finished it. No distortion of lower symmetry was looked for, except any that an order of spins or orbitals brings, so the crystal may be unstable against one.", "The hull is built from a list of measured and predicted phases of these elements, in the same method. Most of those were relaxed by a learned potential and then loosely by DFT, which in a few left the potential's cell as it was.", "The energies of the metals with a U, and of O₂, F₂ and Cl₂, each have a shift that is fitted to measured formation enthalpies.", "In our tests on fluorides of Cr and Co, the method favoured the metal's higher valence by about 0.2 eV per metal atom, which bears on the energy above the hull.", "The states at the Fermi level are averaged over about 0.1 eV.", "A label such as Mn1 counts that element's sites, in the structure's order.", "The formation energy is relative to Mn's fitted energy, O₂'s fitted energy and F₂'s fitted energy.", "r²SCAN+U can choose the wrong magnetic order, or give one to a crystal that really has none."], "caution": "Some of these results are doubtful; see the notes after them.", "values": {"formation_energy_eV_per_atom": -2.664, "energy_above_hull_meV_per_atom": 57, "band_gap_eV": 0.0, "states_at_fermi_level_per_eV_per_atom": 0.22, "unenhanced_sommerfeld_coefficient_mJ_per_K2_per_mol_of_atoms": 0.52, "density_g_per_cm3": 4.2, "volume_Å3_per_atom": 12.07, "magnetic_order": "ferromagnetic", "kind_of_order_is_decided_in_this_method": false, "net_moment_μB_per_formula_unit": 55.0, "dimensions_of_bonding": 3, "is_polar": true, "nearest_neighbours_Å": {"Mn–O": 1.84, "Mn–F": 1.99}, "neighbours": {"Mn1, Mn6 and Mn12": "2 O at 1.84 to 1.91 Å and 4 F at 1.99 to 2.25 Å [MnO₂F₄ octahedron, uneven bonds, angles 77 to 105°]", "Mn2, Mn3, Mn5, Mn7, Mn8, Mn10 and Mn11": "1 O at 1.87 to 2.03 Å and 5 F at 1.99 to 2.24 Å [MnOF₅ octahedron, uneven bonds, angles 77 to 107°]", "Mn4 and Mn9": "5 F at 2.02 to 2.27 Å and 1 O at 2.03 to 2.05 Å [MnF₅O octahedron, uneven bonds, angles 74 to 110°]", "O1, O2, O3, O4 and O5": "3 Mn at 1.84 to 2.05 Å", "F1, F4, F5, F6, F7, F10, F14, F15 and F19": "3 Mn at 1.99 to 2.27 Å", "F2 and F12": "3 Mn at 2.02 to 2.14 Å", "F3, F8, F9, F11, F16 and F18": "3 Mn at 1.99 to 2.24 Å", "F13 and F17": "3 Mn at 2.05 to 2.17 Å"}, "shortest_distances_of_other_pairs_Å": {"Mn–Mn": 3.08}, "lowest_mixture_of_other_formulas": [{"formula": "MnF2", "space_group": "P4_2/mnm", "share_of_atoms": 0.792, "formation_energy_eV_per_atom": -2.953, "structure_is_from": "the Materials Project"}, {"formula": "MnO2", "space_group": "P4_2/mnm", "share_of_atoms": 0.208, "formation_energy_eV_per_atom": -1.836, "structure_is_from": "the Materials Project"}], "energy_above_that_mixture_meV_per_atom": 57}, "structure": {"cell": {"a": 4.807, "b": 5.746, "c": 15.763, "alpha": 90.35, "beta": 90.03, "gamma": 93.31}, "sites": [["Mn", "1a", 0, 0, 0], ["Mn", "1a", 0.0142, 0.3162, 0.831], ["Mn", "1a", 0.0106, 0.3093, 0.1607], ["Mn", "1a", 0.0253, 0.9845, 0.6756], ["Mn", "1a", 0.0265, 0.0054, 0.337], ["Mn", "1a", 0.052, 0.3231, 0.4986], ["Mn", "1a", 0.5069, 0.7999, 0.5009], ["Mn", "1a", 0.5051, 0.4745, 0.3333], ["Mn", "1a", 0.5266, 0.488, 0.6592], ["Mn", "1a", 0.5318, 0.5212, 0.9971], ["Mn", "1a", 0.5342, 0.8387, 0.1641], ["Mn", "1a", 0.5618, 0.8345, 0.8359], ["O", "1a", 0.2272, 0.2704, 0.3971], ["O", "1a", 0.3077, 0.5467, 0.5506], ["O", "1a", 0.7421, 0.7961, 0.9411], ["O", "1a", 0.8041, 0.0502, 0.782], ["O", "1a", 0.8067, 0.0448, 0.1015], ["F", "1a", 0.2428, 0.0462, 0.8981], ["F", "1a", 0.2685, 0.273, 0.728], ["F", "1a", 0.258, 0.2654, 0.0482], ["F", "1a", 0.269, 0.0364, 0.5639], ["F", "1a", 0.2594, 0.0592, 0.2242], ["F", "1a", 0.2771, 0.7635, 0.0563], ["F", "1a", 0.2804, 0.5529, 0.2183], ["F", "1a", 0.3046, 0.5565, 0.8782], ["F", "1a", 0.2991, 0.7751, 0.39], ["F", "1a", 0.3344, 0.7833, 0.7299], ["F", "1a", 0.7445, 0.5474, 0.1134], ["F", "1a", 0.7568, 0.779, 0.6048], ["F", "1a", 0.7513, 0.7668, 0.2802], ["F", "1a", 0.7798, 0.5543, 0.7673], ["F", "1a", 0.7606, 0.5555, 0.443], ["F", "1a", 0.7753, 0.0447, 0.4553], ["F", "1a", 0.7809, 0.2566, 0.2736], ["F", "1a", 0.8028, 0.3004, 0.9413], ["F", "1a", 0.8369, 0.2835, 0.6062]], "relaxed_in": "r²SCAN+U (U = 1.7 eV on Mn)", "before_relaxation": {"source": "a calculated one from the Materials Project", "space_group": "P1", "cell": {"a": 4.882, "b": 5.849, "c": 15.933, "alpha": 90.62, "beta": 90.01, "gamma": 93.32}, "sites": [["Mn", "1a", 0, 0, 0], ["Mn", "1a", 0.0055, 0.3182, 0.8312], ["Mn", "1a", 0.0137, 0.3141, 0.1604], ["Mn", "1a", 0.02, 0.9945, 0.6749], ["Mn", "1a", 0.0305, 0.0179, 0.3367], ["Mn", "1a", 0.0487, 0.3313, 0.4979], ["Mn", "1a", 0.5036, 0.8116, 0.5003], ["Mn", "1a", 0.5098, 0.4878, 0.3336], ["Mn", "1a", 0.5179, 0.4964, 0.658], ["Mn", "1a", 0.5302, 0.524, 0.9965], ["Mn", "1a", 0.5377, 0.842, 0.1642], ["Mn", "1a", 0.5544, 0.835, 0.8362], ["O", "1a", 0.2347, 0.2793, 0.3954], ["O", "1a", 0.3028, 0.5477, 0.5507], ["O", "1a", 0.7394, 0.7951, 0.9413], ["O", "1a", 0.8031, 0.0482, 0.7812], ["O", "1a", 0.8093, 0.049, 0.103], ["F", "1a", 0.2395, 0.0476, 0.8974], ["F", "1a", 0.2556, 0.2841, 0.7265], ["F", "1a", 0.257, 0.272, 0.0481], ["F", "1a", 0.2602, 0.0414, 0.565], ["F", "1a", 0.2621, 0.0644, 0.2236], ["F", "1a", 0.2837, 0.7696, 0.0562], ["F", "1a", 0.2898, 0.5551, 0.2176], ["F", "1a", 0.2961, 0.5575, 0.8801], ["F", "1a", 0.297, 0.783, 0.3862], ["F", "1a", 0.3226, 0.7904, 0.7298], ["F", "1a", 0.751, 0.5526, 0.1116], ["F", "1a", 0.7509, 0.7837, 0.6074], ["F", "1a", 0.7574, 0.7785, 0.2799], ["F", "1a", 0.7591, 0.5479, 0.7682], ["F", "1a", 0.759, 0.5648, 0.4418], ["F", "1a", 0.783, 0.0564, 0.4521], ["F", "1a", 0.7866, 0.2683, 0.2741], ["F", "1a", 0.7929, 0.2979, 0.9412], ["F", "1a", 0.8246, 0.2889, 0.6048]]}}, "notes_on_the_results": {"notes": ["Through its 1 to 2 O and 4 to 5 F, each Mn shares edges with 2 Mn, and corners with 8 Mn (Mn–O/F–Mn 119 to 140°).", "No other structure of this formula was found to lie lower.", "The magnetic order is undecided, since the lowest states are too close to rank with confidence.", "Occupations of the d shells' natural orbitals, out of 1 for each spin, with U = 1.7 eV on Mn: Mn1, majority 1.00, 0.99 × 2, 0.98, 0.56 and minority 0.19, 0.10, 0.07, 0.06, 0.05; Mn2, majority 1.00 × 2, 0.99 × 2, 0.77 and minority 0.12, 0.08, 0.05, 0.04, 0.03; Mn3, majority 1.00 × 2, 0.99 × 2, 0.85 and minority 0.11, 0.07, 0.04, 0.03, 0.02; Mn4, majority 1.00 × 2, 0.99 × 2, 0.93 and minority 0.09, 0.06, 0.03 × 3. Other sites are left out.", "The electrons with a U may settle in several states, and this is the lowest that a search found in this cell.", "Its Fermi level lies about 0.3 eV below a gap of about 0.3 eV, with 2 holes between them for every 36 atoms.", "The crystal comes out as a metal with its U, which suits insulators: a U favours moments, and an order of charges or orbitals that would open a gap can be missed."]}, "run_times": {"relaxation_and_ground_state": ["The learned potential PET-OMat, first guess at the structure, which DFT may not use (36 atoms): 10 s on 4 vCPUs (AMD EPYC).", "r²SCAN+U single point, 66 runs (spin-polarised): from 12 s (36 atoms, 12 k-points, light settings) to 6.9 min (36 atoms, 224 k-points) on 16 vCPUs, summing to 1.8 h.", "r²SCAN+U search for the lowest filling of the orbitals, 2 runs (36 atoms, 9 k-points, spin-polarised, light settings): 35 to 74 s each on 16 vCPUs (Intel Xeon).", "r²SCAN+U relaxation, 8 runs (36 atoms, 100 k-points, spin-polarised): from 5.0 min (12 steps) to 12 min (15 steps) on 16 vCPUs, summing to 68 min.", "r²SCAN+U single point with band energies, 3 runs (36 atoms, 200 k-points, spin-polarised): from 3.7 min (bands at 29 k-points) to 9.8 min (bands at 137 k-points) on 16 vCPUs (Intel Xeon), summing to 22 min.", "Together these used 53 vCPU-hours."]}}